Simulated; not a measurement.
{"material": "amorphous SiO₂/largely crystalline HfO₂ with an oxide layer of 50% La and 50% Y", "family": "dipole layers between amorphous silica and largely crystalline hafnia", "design": {"dopant": "Y", "codopant": "La", "share": 50}, "added_cations_1e14_per_cm2": {"La": 3.63, "Y": 3.63}, "method": "Learned potentials made this structure. NEP89 quenched the two films, and PET-MAD relaxed them, and then, with every mass set to 25 u, melted the middle of the stack at 5000 K, held it at 3200 K for 4.5 ps, cooled it to 1400 K in 9 ps and then to 100 K, and relaxed it. r²SCAN at 500 eV (PAW, Γ point, dipole correction) then relaxed it for up to 12 steps, towards 0.12 eV/Å. Atoms tagged 0 stayed where the potentials put them, and those tagged 2 moved as one body. The undoped stacks' and crystalline oxides' values were calculated beforehand in the DFT code, with the same PAW files. A threshold shift is the vacuum step of a blank, which is the same stack with a layer of HfO₂, less this stack's.", "check_against_measurements": "This method missed its check: for six elements, differences between mean shifts were 0.32 V off, where 0.25 was allowed and predicting no change gives 0.44. That supports a large change's direction, and not its size. The other quantities are unchecked. Measured with Y alone, in other stacks: −0.14 V for 0.1 nm of its oxide, and −0.22 V for 0.7 nm (Zheng et al., IEEE Transactions on Electron Devices, 2022).", "limits": "There is no silicon channel, gate metal or fixed charge, and the layer was put at the interface by hand. The potentials have no explicit long-range electrostatics. PET-MAD's energies favour large dipoles more than r²SCAN's do, so it probably exaggerates differences between layers. The slab's free faces can set its gap. The melt's height is fixed by an assumed volume for each oxide, which the added thickness mostly repeats.", "note": "This is one small glass. Its step scatters from glass to glass by 0.6 to 1.2 V, depending on the layer, so only the mean of many is a prediction. A state's shares are as the DFT code divides it among the atoms, and another division would give other shares.", "zero_of_the_shifts": "The blank only adds HfO₂ to HfO₂, which should shift nothing, yet its vacuum step lies 0.26 ± 0.05 V from that of the stack with no layer, for an unknown cause. So the zero of these shifts is unsure by about that much, and those from the blank were mostly more negative than the measured ones.", "threshold_shift_of_all_cells_V": {"mean": -0.47, "standard_error": 0.073, "cells": 127, "mean_from_the_stack_with_no_layer": -0.209}, "r2SCAN": {"vacuum_step_hafnia_less_silica_eV": 0.369, "slab_gap_eV": 2.984, "highest_filled_state_shares": {"O": 0.93, "Si": 0.0, "Hf": 0.03, "La": 0.02, "Y": 0.01}, "lowest_empty_state_shares": {"O": 0.53, "Si": 0.47, "Hf": 0.0, "La": 0.0, "Y": 0.0}, "threshold_shift_V": -1.977, "largest_force_left_eV_per_angstrom": 0.063, "dopants": {"La": {"effective_coordination_number": 5.61, "oxygen_bond_angstrom": 2.481, "share_of_its_oxygens_on_Si": 0.52, "share_of_its_oxygens_on_Hf": 0.48}, "Y": {"effective_coordination_number": 5.87, "oxygen_bond_angstrom": 2.312, "share_of_its_oxygens_on_Si": 0.53, "share_of_its_oxygens_on_Hf": 0.42}}, "Si_O_Si_bridges": 41, "oxygens_on_one_Si": 13, "O_O_bonds": 0}, "structure_from_the_learned_potentials": {"cell_angstrom": [10.5, 10.5, 29.0], "elements": "O O O Si O Si O Si O O O Si Si O Si O Si O O Si O O O Si Si O O O Si Si O Si O Si O Si O Si O Si O O Si O Si O O O O Si O O O O O O O O O O Si O Si O Si O O O O O Si O Hf Hf O Hf O O O O O O Hf O Hf Hf O Hf O Hf O O O O O Hf Hf Hf O O Hf O Hf O O O O Hf Hf O O O Hf O O O Hf O O Hf O O O Hf O O O O O O Hf O Hf O O O Hf O O Hf O O Hf O La O O La La O Y O O Y O O O O O O Y Y O La", "tags": "11101001101000111110100100000011100101010110010010110101001111001000111022211212212212111122111211121212112121212212112221222121211121221212122111111111111111111111", "positions_angstrom": [[2.253, 5.649, 9.812], [3.958, 1.579, 11.757], [4.508, 0.041, 9.813], [3.048, 6.274, 8.534], [5.783, 6.022, 10.133], [3.704, 4.766, 6.069], [3.866, 1.414, 7.58], [4.128, 10.489, 11.452], [2.932, 9.057, 14.32], [5.513, 8.206, 5.454], [6.853, 4.409, 12.161], [8.765, 9.824, 6.387], [5.03, 0.634, 8.396], [2.208, 0.648, 5.63], [1.847, 9.534, 13.188], [8.53, 10.055, 11.244], [5.763, 7.28, 9.128], [9.622, 6.271, 13.821], [8.49, 1.708, 9.886], [8.962, 6.721, 6.578], [3.651, 5.12, 14.817], [8.94, 5.704, 7.858], [10.147, 10.12, 5.543], [5.099, 5.786, 15.283], [7.987, 1.631, 8.374], [7.657, 6.452, 5.608], [0.04, 3.918, 9.015], [5.44, 9.821, 7.505], [5.764, 9.775, 5.898], [8.961, 4.293, 8.654], [2.651, 9.761, 11.742], [8.397, 8.6, 10.527], [1.268, 0.435, 13.778], [3.611, 1.467, 5.979], [2.461, 5.691, 5.466], [3.127, 3.643, 14.14], [8.666, 0.412, 7.577], [9.351, 0.956, 11.019], [1.766, 6.825, 7.713], [0.14, 9.853, 8.953], [6.324, 6.992, 7.652], [7.852, 4.418, 9.868], [3.705, 3.083, 11.224], [6.371, 1.542, 8.446], [6.106, 6.777, 6.046], [9.586, 1.91, 12.257], [8.414, 3.063, 7.724], [5.112, 5.533, 5.643], [0.212, 0.493, 10.042], [1.471, 6.856, 6.104], [6.958, 8.294, 9.795], [9.68, 8.668, 9.391], [4.819, 0.511, 5.303], [3.461, 3.956, 12.569], [8.879, 8.308, 6.983], [5.057, 3.586, 10.41], [3.632, 4.993, 7.69], [3.628, 3.132, 5.657], [5.236, 9.802, 12.388], [0.368, 4.71, 11.467], [9.545, 7.788, 13.171], [8.851, 7.526, 11.65], [1.202, 9.896, 6.049], [1.726, 8.403, 5.569], [6.352, 4.575, 10.668], [1.096, 9.805, 7.653], [4.09, 7.516, 8.733], [7.354, 10.024, 5.57], [8.532, 8.661, 14.053], [2.336, 3.165, 10.325], [1.224, 4.384, 10.171], [10.402, 6.494, 5.836], [4.099, 9.506, 23.263], [9.355, 9.501, 23.276], [5.245, 0.753, 23.697], [3.322, 9.398, 19.581], [1.694, 4.314, 19.992], [0.319, 2.501, 21.879], [6.221, 6.327, 14.237], [5.571, 6.005, 21.878], [5.241, 4.256, 23.693], [1.78, 7.785, 19.995], [4.095, 6.002, 23.263], [8.101, 2.501, 21.693], [5.718, 0.742, 18.09], [1.436, 0.753, 22.161], [5.91, 4.551, 16.053], [0.788, 7.843, 18.132], [7.026, 2.5, 17.863], [8.275, 5.9, 19.611], [0.322, 9.503, 21.88], [8.097, 6.004, 21.692], [4.492, 2.48, 17.876], [9.445, 4.215, 19.752], [7.289, 5.638, 17.905], [1.431, 7.752, 22.157], [5.689, 4.122, 18.288], [3.118, 2.457, 19.529], [0.203, 7.858, 16.207], [2.805, 0.758, 23.636], [0.453, 0.837, 18.39], [10.498, 7.747, 23.691], [3.182, 5.964, 19.546], [5.241, 7.753, 23.694], [4.258, 0.723, 19.638], [4.229, 4.159, 19.797], [8.059, 0.753, 23.654], [5.814, 7.569, 17.884], [4.096, 2.502, 23.265], [1.723, 0.789, 20.028], [2.844, 5.999, 21.674], [6.909, 0.783, 20.016], [1.432, 4.251, 22.158], [2.85, 9.514, 21.676], [9.768, 2.5, 18.025], [5.576, 9.506, 21.884], [8.315, 2.494, 19.497], [6.908, 4.173, 20.014], [2.802, 4.254, 23.632], [9.353, 2.498, 23.275], [0.316, 6.0, 21.875], [9.927, 6.592, 18.881], [8.056, 7.754, 23.649], [6.687, 4.254, 22.175], [10.498, 4.25, 23.693], [1.748, 2.545, 18.024], [2.849, 2.501, 21.675], [0.364, 0.583, 16.347], [2.802, 7.755, 23.626], [9.479, 0.84, 19.88], [8.266, 9.714, 19.571], [4.332, 7.654, 19.792], [9.35, 5.999, 23.274], [1.899, 6.02, 17.859], [8.055, 4.252, 23.649], [8.105, 9.511, 21.693], [0.407, 4.236, 18.317], [0.002, 0.75, 23.696], [2.077, 9.596, 17.964], [6.691, 0.754, 22.178], [4.877, 9.337, 18.061], [5.575, 2.503, 21.885], [6.686, 7.754, 22.175], [10.186, 4.974, 16.557], [1.252, 6.039, 15.235], [5.378, 0.444, 16.025], [7.301, 7.869, 16.455], [6.503, 2.284, 15.048], [2.849, 0.455, 15.756], [3.96, 2.4, 14.716], [8.153, 5.646, 15.749], [4.737, 7.208, 16.038], [0.584, 8.414, 13.016], [10.152, 1.881, 14.6], [8.565, 3.67, 14.519], [7.496, 10.178, 17.812], [1.544, 3.605, 14.519], [9.916, 9.368, 18.401], [7.244, 7.803, 19.737], [8.29, 0.838, 15.057], [8.995, 4.389, 12.48], [8.966, 9.503, 16.157], [4.706, 5.881, 18.129], [5.904, 8.716, 14.376]]}, "structure_after_r2SCAN": {"cell_angstrom": [10.5, 10.5, 29.0], "elements": "O O O Si O Si O Si O O O Si Si O Si O Si O O Si O O O Si Si O O O Si Si O Si O Si O Si O Si O Si O O Si O Si O O O O Si O O O O O O O O O O Si O Si O Si O O O O O Si O Hf Hf O Hf O O O O O O Hf O Hf Hf O Hf O Hf O O O O O Hf Hf Hf O O Hf O Hf O O O O Hf Hf O O O Hf O O O Hf O O Hf O O O Hf O O O O O O Hf O Hf O O O Hf O O Hf O O Hf O La O O La La O Y O O Y O O O O O O Y Y O La", "tags": "11101001101000111110100100000011100101010110010010110101001111001000111022211212212212111122111211121212112121212212112221222121211121221212122111111111111111111111", "positions_angstrom": [[2.262, 5.661, 9.808], [3.914, 1.616, 11.592], [4.525, -0.004, 9.76], [3.048, 6.274, 8.534], [5.815, 6.025, 10.135], [3.704, 4.766, 6.069], [3.866, 1.414, 7.58], [4.13, 10.524, 11.364], [2.847, 9.055, 14.123], [5.513, 8.206, 5.454], [6.762, 4.199, 12.09], [8.765, 9.824, 6.387], [5.03, 0.634, 8.396], [2.208, 0.648, 5.63], [1.837, 9.578, 12.962], [8.524, 10.074, 11.183], [5.752, 7.282, 9.126], [9.718, 6.341, 13.598], [8.502, 1.722, 9.866], [8.962, 6.721, 6.578], [3.84, 5.262, 14.465], [8.94, 5.704, 7.858], [10.147, 10.12, 5.543], [5.299, 5.905, 14.922], [7.987, 1.631, 8.374], [7.657, 6.452, 5.608], [0.04, 3.918, 9.015], [5.44, 9.821, 7.505], [5.764, 9.775, 5.898], [8.961, 4.293, 8.654], [2.688, 9.74, 11.54], [8.37, 8.635, 10.439], [1.309, 0.524, 13.455], [3.611, 1.467, 5.979], [2.461, 5.691, 5.466], [3.268, 3.778, 13.875], [8.666, 0.412, 7.577], [9.37, 0.975, 10.993], [1.766, 6.825, 7.713], [0.187, 9.849, 8.976], [6.324, 6.992, 7.652], [7.87, 4.442, 9.873], [3.701, 3.094, 11.013], [6.371, 1.542, 8.446], [6.106, 6.777, 6.046], [9.6, 2.001, 12.16], [8.414, 3.063, 7.724], [5.112, 5.533, 5.643], [0.234, 0.5, 10.045], [1.471, 6.856, 6.104], [6.913, 8.345, 9.747], [9.669, 8.699, 9.335], [4.819, 0.511, 5.303], [3.498, 4.067, 12.279], [8.879, 8.308, 6.983], [5.05, 3.566, 10.171], [3.632, 4.993, 7.69], [3.628, 3.132, 5.657], [5.268, 9.942, 12.311], [0.428, 4.701, 11.446], [9.601, 7.832, 12.944], [8.832, 7.495, 11.48], [1.202, 9.896, 6.049], [1.726, 8.403, 5.569], [6.316, 4.522, 10.605], [1.096, 9.805, 7.653], [4.09, 7.516, 8.733], [7.354, 10.024, 5.57], [8.628, 8.755, 13.799], [2.33, 3.147, 10.126], [1.241, 4.379, 10.131], [10.402, 6.494, 5.836], [4.309, 9.628, 22.868], [9.566, 9.623, 22.88], [5.456, 0.875, 23.302], [3.539, 9.509, 19.195], [1.889, 4.434, 19.589], [0.53, 2.623, 21.484], [6.433, 6.441, 13.887], [5.782, 6.127, 21.483], [5.452, 4.378, 23.298], [2.001, 7.9, 19.596], [4.305, 6.125, 22.868], [8.312, 2.624, 21.297], [5.908, 0.859, 17.713], [1.647, 0.875, 21.766], [6.087, 4.674, 15.703], [0.97, 7.975, 17.772], [7.199, 2.629, 17.476], [8.467, 6.026, 19.247], [0.533, 9.625, 21.485], [8.307, 6.127, 21.297], [4.669, 2.585, 17.492], [9.636, 4.345, 19.318], [7.4, 5.8, 17.583], [1.642, 7.874, 21.762], [5.854, 4.23, 17.923], [3.318, 2.562, 19.142], [0.35, 7.983, 15.856], [3.016, 0.88, 23.241], [0.635, 0.95, 18.052], [10.709, 7.87, 23.296], [3.345, 6.059, 19.153], [5.452, 7.876, 23.299], [4.462, 0.837, 19.263], [4.422, 4.263, 19.435], [8.27, 0.876, 23.259], [5.972, 7.633, 17.601], [4.307, 2.625, 22.87], [1.933, 0.906, 19.645], [3.055, 6.122, 21.279], [7.104, 0.906, 19.626], [1.643, 4.373, 21.763], [3.061, 9.636, 21.28], [9.949, 2.601, 17.617], [5.787, 9.628, 21.489], [8.497, 2.614, 19.099], [7.108, 4.282, 19.628], [3.012, 4.376, 23.236], [9.564, 2.621, 22.88], [0.527, 6.122, 21.48], [10.076, 6.801, 18.544], [8.267, 7.876, 23.254], [6.897, 4.376, 21.779], [10.709, 4.372, 23.298], [1.941, 2.641, 17.635], [3.06, 2.623, 21.28], [0.538, 0.68, 16.015], [3.013, 7.877, 23.231], [9.666, 0.969, 19.509], [8.449, 9.836, 19.191], [4.544, 7.738, 19.386], [9.561, 6.121, 22.879], [2.046, 6.141, 17.46], [8.266, 4.374, 23.253], [8.316, 9.633, 21.298], [0.608, 4.321, 17.919], [0.213, 0.872, 23.3], [2.283, 9.722, 17.586], [6.902, 0.876, 21.783], [5.096, 9.45, 17.709], [5.786, 2.626, 21.49], [6.897, 7.876, 21.78], [10.335, 5.106, 16.228], [1.435, 6.195, 14.914], [5.534, 0.532, 15.655], [7.49, 8.002, 16.182], [6.653, 2.415, 14.653], [2.991, 0.549, 15.427], [4.109, 2.526, 14.395], [8.32, 5.815, 15.497], [4.943, 7.318, 15.692], [0.596, 8.478, 12.68], [10.296, 2.053, 14.399], [8.684, 3.795, 14.299], [7.717, 10.348, 17.436], [1.707, 3.744, 14.306], [10.117, 9.497, 18.058], [7.408, 7.93, 19.394], [8.447, 0.956, 14.743], [8.967, 4.488, 12.309], [9.167, 9.647, 15.844], [4.816, 5.955, 17.722], [6.144, 8.868, 14.211]]}, "run_times": ["melt and quench of 2 cells with the learned potential PET-MAD, 64 runs (164 atoms): 2,555 to 6,030 s each on 4 vCPUs (AMD EPYC, Intel Xeon).", "r²SCAN relaxation, 128 runs (164 atoms): 91 to 1,056 s each on 16 vCPUs (AMD EPYC, Intel Xeon).", "HSE06 single point, 4 runs (164 atoms): 394 to 1,043 s each on 16 vCPUs (AMD EPYC, Intel Xeon)."]}